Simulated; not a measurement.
{"formula": "Lu4Zr3O12", "space_group": "P1", "property": "point defect", "of": {"defect": "interstitial Lu"}, "method": {"name": "r²SCAN supercell at one k-point, searched from several starting structures in PBEsol, corrected for its size, and set against HSE06's band edges", "program": "VASP 6.6.1, with our DFT code for the band edges and the permittivity, and pydefect 0.10.1 for the correction"}, "notes": ["Charges from +3 to −3 were calculated, in a supercell of 76 atoms whose images lie 9.6 Å apart. There, at one mean-value k-point, away from Γ, VASP relaxed 19 defect structures with PBEsol, and then, with r²SCAN, the best at each charge that the defect held. A relaxation stops, often at its first step in the second functional, once it is predicted to gain under 4 meV more in the first or 8 meV in the second, and that gain is counted. One that runs out of steps may have up to 50 meV left. The size correction (after Kumagai and Oba) uses a static permittivity of 19 to 23 by axis.", "The remaining notes are on the crystal's structure and ground state.", "The gap in r²SCAN is typically 20 to 30% too narrow, by our tests."], "caution": "Some of these results are doubtful; see the notes after them.", "structure": {"cell": {"a": 6.299, "b": 6.316, "c": 6.323, "alpha": 99.11, "beta": 99.59, "gamma": 99.35}, "sites": [["Lu", "1a", 0, 0, 0], ["Lu", "1a", 0.0888, 0.5499, 0.2497], ["Lu", "1a", 0.5334, 0.2961, 0.1751], ["Lu", "1a", 0.7014, 0.8251, 0.469], ["Zr", "1a", 0.2505, 0.0791, 0.5487], ["Zr", "1a", 0.3924, 0.6916, 0.8607], ["Zr", "1a", 0.7807, 0.3843, 0.7216], ["O", "1a", 0.0733, 0.5954, 0.9026], ["O", "1a", 0.2138, 0.256, 0.2942], ["O", "1a", 0.3155, 0.7618, 0.544], ["O", "1a", 0.3358, 0.0069, 0.9359], ["O", "1a", 0.4482, 0.3698, 0.7642], ["O", "1a", 0.4697, 0.6304, 0.1752], ["O", "1a", 0.5707, 0.1211, 0.4586], ["O", "1a", 0.7136, 0.7542, 0.8036], ["O", "1a", 0.817, 0.5025, 0.442], ["O", "1a", 0.8163, 0.2733, 0.0268], ["O", "1a", 0.9744, 0.125, 0.6782], ["O", "1a", 0.9806, 0.8699, 0.2945]], "relaxed_in": "r²SCAN", "starting_structure": "a guess, made by putting other elements into another crystal's structure, and relaxing or resizing it with learned potentials"}, "values": {"host_band_gap_eV": 5.95, "stable_charges": [3, 2, 1, 0, -1, -3], "further_charges_may_be_stable": true, "transition_levels": [{"charges": "+3/+2", "above_valence_band_eV": 4.33, "below_conduction_band_eV": 1.63}, {"charges": "+2/+1", "above_valence_band_eV": 4.59, "below_conduction_band_eV": 1.36}, {"charges": "+1/0", "above_valence_band_eV": 5.06, "below_conduction_band_eV": 0.89}, {"charges": "0/-1", "above_valence_band_eV": 5.14, "below_conduction_band_eV": 0.81}, {"charges": "-1/-3", "above_valence_band_eV": 5.33, "below_conduction_band_eV": 0.62}], "formation_energy_with_fermi_level_at_valence_band_top_eV": {"+3": -7.86, "+2": -3.53, "+1": 1.06, "0": 6.12, "-1": 11.27, "-2": 16.62, "-3": 21.93}, "formation_energy_with_fermi_level_in_mid_gap_eV": 1.07, "growth_for_these_energies": {"favours_the_defect": "most", "chemical_potentials_from_elements_at_0_K_eV": {"Lu": -1.37}, "in_equilibrium_with": ["solid Lu₂O₃ from the Materials Project", "solid ZrO (structure by analogy)"]}, "opposite_growth": {"chemical_potentials_from_elements_at_0_K_eV": {"Lu": -8.08}, "in_equilibrium_with": ["O₂ gas at 1000 K and 1 bar", "solid ZrO₂ from the Materials Project"], "adds_to_formation_energy_eV": 6.71}, "unpaired_electrons": {"+3": 0, "+2": 1, "+1": 2, "0": 1, "-1": 0, "-3": 0}, "capture_of_a_carrier": {"charge_before": 2, "captures": "hole", "zero_phonon_line_eV": 4.33, "relaxation_energy_eV": 0.93, "mean_phonon_energy_meV": 63, "huang_rhys_factor": 14.8, "classical_barrier_to_nonradiative_capture_eV": 3.08, "emission_peak_if_radiative_eV": 3.39, "emission_width_at_300_K_eV": 0.62}}, "ground_state": {"method": "r²SCAN", "program": "our DFT code", "energy_above_hull_meV_per_atom": 0, "magnetic_order": "none"}, "notes_on_the_results": {"notes": ["Aligned by the mean electrostatic potential, HSE06's valence-band top lies 0.89 eV below r²SCAN's, and its conduction-band bottom 0.39 eV above r²SCAN's, whose gap is 4.67 eV with the supercell's settings. Unless it is said below, a deep level stays put while those edges move, so its depth changes by that edge's shift.", "The level (−1/−3) takes more than one electron at once, but there the charge −2 lies 0.02 eV higher, so near that a negative U isn't shown.", "At a charge of +3, it has 6 O at 2.11 to 2.14 Å. At a charge of +2, with one unpaired electron and 56% of the atoms' spin on one Zr, it has 6 O at 2.13 to 2.18 Å. At a charge of +1, with two unpaired electrons and 76% of the atoms' spin on two Zr and one Lu, it has 6 O at 2.14 to 2.23 Å. At a charge of 0, with one unpaired electron and 49% of the atoms' spin on one Zr, it has 6 O at 2.15 to 2.24 Å. At a charge of −1, it has 6 O at 2.12 to 2.26 Å.", "From its element at 0 K, whatever else that would form, it costs 1.37 eV less.", "At a charge of +2 the defect can capture a hole from the valence-band top, which frees 4.33 eV. The atoms then move, by 2.7 amu^½ Å in mass-weighted distance, and give 0.93 eV to phonons, so the emission peaks at 3.39 eV. Of that relaxation, 0.27 eV is the correction for the cell's size, mostly for the ions' polarisation beyond it. The motion and its forces are only those within the cell. By the forces that set off that motion, the phonons' mean energy is 63 meV, and so the Huang–Rhys factor is 15. That makes the band 0.57 eV wide at half its height in the cold, and 0.62 eV at 300 K. The two states' parabolas cross 3.1 eV up, which is the classical barrier to capture without light. Any error in HSE06's gap passes into these energies. Stiff modes rule the phonons' mean energy, so the Huang–Rhys factor is a lower bound. In our tests in GaN, this method's emission peaks were 0.15 to 0.9 eV too low.", "O₂ is taken as no richer than at 1000 K and 1 bar, and all else is at 0 K. With the Fermi level less than 2.62 eV above the valence-band top its energy is below zero, so it would form until it had pushed the Fermi level back.", "By this method, the last electron at a charge of −1 and −3 is bound hardly more deeply, if at all, than one that traps itself in the perfect crystal, which gains 0.72 eV with its self-interaction avoided. So it may belong or pass to the host, and those charges may not be stable. The charge 0 is stable by only 0.04 eV, which is within this method's error, so it may not be stable at all. Its structure at a charge of −3 isn't described here, and may differ by bonds that are broken or made. Each charge's spin was chosen at a k-point that splits degenerate levels, and in PBEsol unless another came close there, so a higher one may be the true one. Only its likeliest places were calculated, so a lower one may have been missed. Only the nearest neighbours are listed, so longer bonds may be left out. HSE06 often makes so wide a gap too narrow, by a few tenths of an eV or, in the widest, by over 2 eV, so levels may lie further from one edge or both than is given, and one just inside the true gap may be missed. The edges' error also passes into the formation energies of charged states, and of those with a shallow or localised carrier.", "Another form of this crystal is 2 meV per atom lower, so this one may be unstable to a distortion that this supercell can't hold."], "on_the_method": {"known_error": "This sort of defect wasn't checked systematically, but donors' levels deeper than 0.1 eV were 0.4 eV from measured ones on average, and anion vacancies' 0.6 eV; formation energies were 0.5 eV off for Schottky and Frenkel pairs, nearly all in halides, and a like calculation of neutral oxygen vacancies was 0.8 eV off."}}, "run_times": {"this_property": ["Our DFT code, r²SCAN single point (19 atoms, 48 k-points): 23 s on 4 vCPUs (AMD EPYC).", "Our DFT code, HSE06 single point with band energies (19 atoms, 3×3×3 k-mesh, bands at 9 k-points): 3.9 min on 16 vCPUs (AMD EPYC).", "Our DFT code, r²SCAN single point with band energies (19 atoms, 100 k-points, bands at 4 k-points): 18 s on 16 vCPUs (AMD EPYC).", "Our DFT code, r²SCAN DFPT Γ-point phonons, permittivity and Born charges with their ground state (19 atoms, 48 k-points, further k-points of its own for the field's response): 88 s on 16 vCPUs (AMD EPYC).", "pydefect, finite-size charge corrections, 24 runs: 2 to 3 s each on 4 vCPUs (AMD EPYC), summing to 62 s.", "Its runs, timed or not, include those on the perfect crystal, and any on an element, but not those behind its hull of competing phases."]}}